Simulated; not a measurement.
{"formula": "Fr4HfTe4", "space_group": "I-42m", "property": "refractive index and optical absorption", "method": {"name": "r²SCAN+rVV10 by independent particles, moved to HSE06's gap, without excitons, local fields, phonons or spin–orbit coupling", "program": "dft", "known_error": "In our tests on 54 crystals with direct gaps over 1.2 eV, it missed the refractive index measured below the gap by 3% on average, while Abbe numbers were about a quarter too high, and absorption near the edge was often only half the measured."}, "notes": ["If p, d or f levels of Te form a band edge, spin–orbit coupling mixes them, which can shrink the spread between polarisations.", "The onsets share the error of HSE06's gap. In our tests on 150 semiconductors to which it gave 1 to 4 eV, HSE06 missed the measured gap by 0.3 eV on average, and was up to about 1 eV too narrow in ionic ones.", "Coordinates of k are in the reciprocal axes of the conventional cell.", "The remaining notes are on the crystal's structure and ground state.", "Nearly all the compounds of Fr from which the hull is built are copies of like elements' compounds, so a missing competing phase is likelier than usual.", "The gap in r²SCAN+rVV10 is typically 20 to 30% too narrow, by our tests.", "With spin–orbit coupling a gap in r²SCAN+rVV10 is usually too narrow, so it needn't be nearer the real one than the gap without."], "caution": "Some of these results are doubtful; see the notes after them.", "structure": {"cell": {"a": 7.772, "c": 15.485}, "sites": [["Fr", "8i", 0.1956, 0.1956, 0.3566], ["Hf", "2a", 0, 0, 0], ["Te", "8i", 0.2006, 0.2006, 0.1033]], "relaxed_in": "r²SCAN+rVV10", "starting_structure": "a guess, made by putting other elements into another crystal's structure, with its cell estimated from like compounds, by learned potentials and a fit to DFT's volumes"}, "values": {"refractive_index_at_long_wavelengths": 2.1, "electronic_permittivity": 4.43, "refractive_index_at_589_nm": 2.26, "refractive_index_at_589_nm_by_polarisation": {"across c": 2.26, "along c": 2.27}, "birefringence_at_long_wavelengths": 0.015, "birefringence_at_589_nm": 0.015, "abbe_number": 8.0, "onset_of_direct_absorption_at_1_per_μm_eV": 3.04, "onset_above_band_gap_eV": 0.03, "onset_of_direct_absorption_at_10_per_μm_eV": 3.37, "direct_absorption_at_589_nm_per_μm": 0, "efficiency_of_an_ideal_solar_cell_0.5_μm_thick_by_direct_absorption_percent": 4.0}, "ground_state": {"method": "r²SCAN+rVV10", "program": "dft", "energy_above_hull_meV_per_atom": 0, "magnetic_order": "none"}, "notes_on_the_results": {"notes": ["Every transition is moved up by 0.48 eV, which makes the least direct gap 3.02 eV, as in HSE06. That is also its band gap, to within 0.02 eV.", "The transition across r²SCAN+rVV10's least direct gap, at the zone-boundary point k = (0, 0, 1), is allowed: its Kane energy 2|p|²/m is 1.43 eV, as a mean over polarisations (2.1 across c and 0.00 along c). That is summed over the 2 transitions within about 0.03 eV of the lowest.", "Some polarisation reaches 1 per μm at 3.03 eV, and at 3.33 eV all of them do, a spread of 0.30 eV. By axis, it is first reached at 3.03 eV across c and 3.33 eV along c.", "Up to 10 eV, the mean ε₂, smoothed by 0.1 eV, has peaks of 7.6 at 3.7 eV, 4.1 at 4.9 eV and 6.9 at 6.1 eV.", "Sunlight (AM1.5G) offers 1.8 mA/cm² above the band gap of 3.01 eV, of which a film 500 nm thick on a mirror, with no reflection at its front, absorbs 1.6. With only the radiative loss of a perfect absorber with that gap, a film's efficiency would be 4.0%.", "Spin–orbit coupling, which is left out, narrows the least direct gap by 0.24 eV, and may move the onsets by as much."]}, "run_times": {"this_property": ["HSE06 single point with band energies (9 atoms, 3×3×3 k-mesh, bands at 5 k-points): 33 s on 32 vCPUs (Intel Xeon).", "r²SCAN+rVV10 single point with independent-particle optics, 2 runs (9 atoms, 36 k-points): 2.4 min (1 k-point for the optics, 33 empty bands) and 14 min (81 empty bands, k·p interpolation between the k-points) on 4 vCPUs (Intel Xeon).", "Together these used 83 vCPU-minutes."]}}